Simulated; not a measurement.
{"material": "amorphous Si₈₀Zn₁₂P₈ oxide", "nominal_atomic_percent": {"O": 65.75, "P": 2.74, "Si": 27.4, "Zn": 4.11}, "how_its_cells_were_made": "The learned potential PET-MAD-S 1.6 cooled 6 melts of about 100 atoms (starting temperature 4200 to 4500 K) at 91 to 99 K/ps, with its pressure corrected to DFT's, to 45% of their starting temperature, and then to 300 K in a few ps. VASP, in r²SCAN+rVV10 without spin, then relaxed each glass's atoms and volume at 0 K. Springs kept the hot anions from pairing. So fast a quench leaves more disorder than a real glass has, and the composition may really crystallise or unmix.", "cell": "Number 4 of 6. One cell's values scatter about the glass's.", "atoms_in_the_cell": {"O": 64, "P": 2, "Si": 27, "Zn": 5}, "structure": {"method": "A learned potential's quench, last relaxed in r²SCAN+rVV10 by our DFT code.", "cubic_cell_side_angstrom": 11.631, "positions_angstrom": {"O": [[10.34, 5.61, 9.68], [5.35, 3.51, 8.03], [11.55, 0.54, 3.12], [1.67, 2.02, 11.39], [2.2, 2.28, 7.03], [7.34, 6.25, 5.6], [11.46, 1.74, 8.04], [0.98, 5.5, 11.26], [3.24, 6.49, 5.88], [11.56, 3.48, 6.01], [4.48, 2.04, 3.39], [5.24, 6.86, 4.16], [3.06, 11.21, 11.28], [6.14, 10.46, 7.18], [8.17, 11.3, 0.58], [5.52, 4.05, 5.49], [7.27, 10.02, 3.16], [9.32, 6.28, 7.4], [3.83, 1.68, 9.1], [6.26, 2.38, 10.18], [4.65, 10.39, 2.64], [9.25, 2.15, 5.65], [1.99, 9.53, 2.6], [1.98, 2.81, 3.17], [6.8, 4.91, 3.24], [3.3, 4.3, 1.27], [7.7, 4.24, 7.23], [1.1, 5.08, 2.39], [6.87, 1.95, 6.43], [11.15, 3.32, 10.55], [7.72, 7.46, 3.43], [8.72, 1.71, 8.09], [4.15, 4.0, 10.32], [7.76, 2.17, 0.83], [1.8, 0.14, 8.49], [0.75, 7.44, 1.55], [2.39, 0.41, 4.26], [2.8, 7.3, 3.37], [10.53, 2.95, 3.54], [3.46, 4.88, 3.77], [9.01, 1.04, 2.59], [4.03, 0.37, 6.87], [10.57, 5.37, 0.79], [10.61, 8.09, 8.8], [6.59, 0.67, 2.38], [5.89, 3.96, 0.62], [4.2, 2.01, 0.28], [10.66, 8.83, 6.34], [7.72, 9.13, 5.54], [0.47, 10.27, 4.79], [0.33, 6.04, 7.7], [2.65, 0.73, 1.83], [3.97, 9.64, 5.71], [11.07, 10.67, 8.26], [8.37, 11.61, 6.26], [0.36, 7.87, 4.13], [0.28, 1.01, 5.66], [5.7, 11.43, 4.8], [11.4, 0.65, 10.34], [10.96, 1.95, 1.05], [9.72, 9.21, 3.89], [9.44, 4.73, 5.24], [8.66, 9.65, 7.91], [8.18, 4.04, 10.67]], "P": [[7.89, 0.77, 1.5], [8.31, 1.46, 6.67]], "Si": [[2.46, 4.26, 2.65], [6.0, 11.02, 3.24], [6.76, 6.27, 4.05], [11.09, 4.9, 10.91], [10.61, 6.52, 8.37], [7.66, 10.16, 6.76], [0.21, 0.34, 8.81], [7.05, 3.18, 11.4], [10.23, 3.36, 5.07], [8.11, 8.92, 3.97], [2.89, 1.05, 0.24], [0.06, 1.96, 11.25], [6.26, 3.49, 6.72], [1.44, 8.03, 2.9], [4.92, 10.85, 6.13], [4.34, 3.62, 0.26], [0.46, 5.9, 1.15], [3.01, 1.53, 3.2], [10.26, 9.34, 7.84], [11.06, 9.04, 4.78], [2.99, 1.08, 7.86], [0.77, 0.15, 4.42], [0.62, 2.19, 6.7], [4.89, 2.86, 9.41], [3.72, 6.38, 4.37], [10.52, 1.65, 2.56], [8.47, 5.44, 6.35]], "Zn": [[1.74, 6.31, 6.72], [3.31, 9.84, 4.02], [5.52, 3.59, 3.63], [8.44, 3.33, 9.01], [3.22, 10.32, 1.28]]}}, "density": {"method": "The volume that VASP's r²SCAN+rVV10 gave after the learned potential's quench.", "known_error": "It was 4% from the measured density (root mean square) in 45 oxide glasses and dense films.", "caution": "Some of these results are doubtful; see the notes after them.", "g_per_cm3": 2.29, "notes_on_the_results": {"caution": ["In this cell, 12% of the volume lies over 2.2 Å from any atom, where another cell of this glass has 4%. Such holes can put the density, the conductivity and the dielectric constants far under a dense film's."]}}, "thermal_conductivity": {"method": "Calculated by the harmonic theory of Allen and Feldman, in r²SCAN+rVV10 without spin, by our plane-wave PAW DFT code. That relaxed the cell's atoms again at its volume, to 0.003 eV/Å, and found its force constants by perturbation theory, at 500 eV and Γ. They were interpolated to 4×4×4 wavevectors, with the long-ranged forces of the Born charges. A mode's diffusivity sums its couplings to the others by the heat flux, and we gave that sum's delta function a Gaussian's standard deviation of 1.5 meV, which is four spacings of the lower half of the modes. The modes have Bose–Einstein statistics, and the structure is frozen at every temperature. Anharmonicity, the long free paths of sound waves, any electrons' heat and a film's interfaces are left out.", "known_error": "It usually reads low, and it failed its check on films. For about 55 bulk oxide glasses at room temperature, it gave a median 0.8 of the measured value, and 0.65 to 1.1 for eight in ten. About a quarter of those were measured as diffusivities, which we multiplied by our own heat capacities. For 19 oxide and nitride films the median was 0.8 too, but that range was 0.5 to 1.6, and it predicted the changes between one laboratory's films no better than assuming none. In–Zn and In–Ga–Zn oxides read 0.45 to 0.75, and no oxide of Hf or Zr could be checked. Other temperatures are nearly unchecked, and the cold values can be much lower still, as Si₃N₄'s was at 100 K.", "at_300_k_w_per_m_k": 0.705, "along_x_y_and_z_at_300_k_w_per_m_k": [0.804, 0.613, 0.698], "by_temperature_w_per_m_k": {"100 K": 0.349, "150 K": 0.485, "200 K": 0.581, "250 K": 0.652, "300 K": 0.705, "400 K": 0.78, "500 K": 0.828, "600 K": 0.86}}, "dielectric_response": {"method": "Perturbation theory in r²SCAN+rVV10 by our DFT code, on a shifted 2×2×2 mesh, with the ions' part from the harmonic modes at Γ. One soft mode can dominate that part in a cell.", "known_error": "These weren't themselves checked against measurements. In 356 oxide cells both constants were a median 2% above those of a method in VASP, whose static constant erred by about 25% against measured oxides. That one was 1.6 to 1.8 times too high for five of nine films with much La or Zr, and only 0.4 to 0.6 of the four highest measured constants, those of Nb₂O₅, SrTa₂O₆, LaLuO₃ and a bismuth borate.", "electronic_dielectric_constant": 2.13, "static_dielectric_constant": 4.32, "mean_born_charges_e": {"O": -1.57, "P": 3.4, "Si": 3.14, "Zn": 1.78}}, "run_times": ["r²SCAN+rVV10 relaxation, perturbation theory with a field and Allen–Feldman sums in our DFT code (98 atoms): 869 s on 16 vCPUs (AMD EPYC)."]}